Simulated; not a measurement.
{"formula": "PaBr5", "space_group": "P2_1/c", "property": "spin–orbit splittings at the band edges", "method": {"name": "r²SCAN with spin–orbit coupling", "program": "dft", "known_error": "In our tests on 11 semiconductors with no atom heavier than tellurium, r²SCAN's split-off energies were typically 5% under the measured ones (in Carrier and Wei, arXiv:cond-mat/0403409), while its gaps are usually too narrow, and its spin splittings have had only one test against measurement (Sakano et al., arXiv:1205.3005)."}, "notes": ["The bands, and so the gap, were made self-consistent with spin–orbit coupling, with no atom moved.", "The crystal has an inversion, which with time reversal keeps every level twofold, so no band's spins are split.", "Coordinates of k are in the reciprocal axes of the conventional cell.", "The remaining notes are on the crystal's structure and ground state.", "Few compounds of Pa have been made, so a missing competing phase is likelier than usual.", "Where empty 5f levels set the gap, that in r²SCAN+rVV10 can be far narrower than a hybrid functional's, and we haven't tested it against measurement.", "With spin–orbit coupling a gap in r²SCAN+rVV10 is usually too narrow, so it needn't be nearer the real one than the gap without."], "values": {"r²SCAN_gap_without_the_coupling_eV": 2.12, "r²SCAN_gap_with_the_coupling_eV": 1.93, "valence_top_at": "near k = (0.46, 0.25, −0.42)", "conduction_bottom_at": "near k = (0.42, 0, −0.67)", "valence_spin_splitting_meV": 0, "valence_spin_splitting_coefficient_α_eV_Å": 0, "conduction_spin_splitting_meV": 0, "conduction_spin_splitting_coefficient_α_eV_Å": 0}, "structure": {"cell": {"a": 8.52, "b": 11.209, "c": 12.146, "beta": 133.34}, "sites": [["Pa", "4e", 0.2208, 0.1387, 0.1667], ["Br", "4e", 0, 0.6265, 0.2529], ["Br", "4e", 0.186, 0.6178, 0.6427], ["Br", "4e", 0.1933, 0.1262, 0.6457], ["Br", "4e", 0.4092, 0.1251, 0.0616], ["Br", "4e", 0.4035, 0.6252, 0.0502]], "relaxed_in": "r²SCAN+rVV10", "starting_structure": "a calculated one from the Materials Project"}, "ground_state": {"method": "r²SCAN+rVV10", "program": "dft", "energy_above_hull_meV_per_atom": 0, "magnetic_order": "none"}, "notes_on_the_results": {"notes": ["Without the coupling, neither edge is a threefold level that lies clear of the other bands, so no split-off energy is given."]}, "run_times": {"this_property": ["r²SCAN single point (24 atoms, 12 k-points): 21 s on 4 vCPUs (AMD EPYC).", "r²SCAN single point (24 atoms, 54 k-points): 16 s on 16 vCPUs (AMD EPYC).", "r²SCAN single point with band energies, 3 runs (24 atoms, 12 k-points): from 15 s (bands at 36 k-points) to 25 s (bands at 60 k-points) on 16 vCPUs (AMD EPYC), summing to 55 s.", "r²SCAN+SOC single point with band energies (24 atoms, 12 k-points, with a search for the band edges over many further k-points): 31 s on 16 vCPUs (AMD EPYC).", "Together these used 29 vCPU-minutes."]}}